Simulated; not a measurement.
{"formula": "LaCuPCl", "space_group": "R-3m", "property": "band gap", "method": {"name": "HSE06, without phonons or spin–orbit coupling, but for the values that name the coupling", "program": "dft", "known_error": "In our tests on 80 compounds of Cu or Ag, HSE06 missed the measured gap by 0.35 eV on average, and was usually too narrow."}, "notes": ["Coordinates of k are in the reciprocal axes of the conventional cell."], "values": {"band_gap_eV": 1.42, "gap_type": "indirect", "valence_top_at": "Γ", "conduction_bottom_at": "zone-boundary point k = (0.5, 0, 0.5)", "least_direct_gap_eV": 1.8, "least_direct_gap_at": "zone-boundary point k = (0.5, 0, 0.5)", "band_gap_with_spin_orbit_eV": 1.4}, "structure": {"cell": {"a": 4.088, "c": 37.631}, "sites": [["La", "6c", 0, 0, 0.0831], ["Cu", "6c", 0, 0, 0.31], ["P", "6c", 0, 0, 0.3729], ["Cl", "6c", 0, 0, 0.2039]], "relaxed_in": "r²SCAN+rVV10", "starting_structure": "a calculated one from the Alexandria database"}, "ground_state": {"method": "r²SCAN+rVV10", "program": "dft", "energy_above_hull_meV_per_atom": 55, "band_gap_eV": 0.95, "magnetic_order": "none"}, "notes_on_the_results": {"notes": ["The gap with spin–orbit coupling is HSE06's, less the 0.02 eV that the coupling takes from the gap in r²SCAN on this structure."]}, "run_times": {"this_property": ["HSE06 single point with band energies (8 atoms, 100 k-points, bands at 2 k-points): 33 s on 16 vCPUs (Intel Xeon).", "r²SCAN single point, 2 runs (8 atoms): 8 s (64 k-points) and 13 s (256 k-points) on 4 vCPUs (Intel Xeon).", "r²SCAN single point with band energies, 2 runs (8 atoms, 64 k-points): 8 s (bands at 8 k-points) and 12 s (bands at 49 k-points) on 4 vCPUs (Intel Xeon).", "r²SCAN+SOC single point with band energies (8 atoms, 64 k-points, with a search for the band edges over many further k-points): 13 s on 16 vCPUs (Intel Xeon).", "Together these used 15 vCPU-minutes.", "Of these, the runs added for a study of the band edges with spin–orbit coupling (methods run: r²SCAN, r²SCAN+SOC) used 6.2 vCPU-minutes.", "A calculation may also rest on runs that weren't added for it."]}}